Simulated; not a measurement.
{"formula": "Rb2GeOSeS", "space_group": "C2/m", "property": "effective masses", "method": {"name": "r²SCAN+rVV10 without spin–orbit coupling or phonons, as the bare bands' conductivity masses, averaged over each edge's carriers at 300 K", "program": "The DFT code and BoltzTraP2 26.3.1", "known_error": "In our tests against HSE06 with spin–orbit coupling, r²SCAN's mean masses were 8% off for the electrons of 12 semiconductors and 13% off for the holes of nine, which were mostly too light."}, "notes": ["A carrier's mass is the harmonic mean over directions.", "The distance to the next band is the least at one k-point, among the states within 0.1 eV of the edge.", "Coordinates of k are in the reciprocal axes of the conventional cell.", "The remaining notes are on the crystal's structure and ground state.", "The gap in r²SCAN+rVV10 is typically 20 to 30% too narrow, by our tests."], "structure": {"cell": {"a": 13.493, "b": 6.695, "c": 9.654, "beta": 129.08}, "sites": [["Rb", "4i", 0.0697, 0, 0.3324], ["Rb", "4i", 0.2686, 0, 0.1641], ["Ge", "4i", 0.3934, 0, 0.832], ["O", "4g", 0, 0.308, 0], ["Se", "4i", 0.403, 0, 0.6041], ["S", "4i", 0.2097, 0, 0.7704]], "relaxed_in": "r²SCAN+rVV10", "starting_structure": "a calculated one from the Open Quantum Materials Database"}, "values": {"electron_mass_mₑ": 0.41, "electron_masses_by_direction_mₑ": {"at 13° from c": 0.29, "at 13° from the normal to the bc plane": 0.43, "along b": 0.67}, "electron_density_of_states_mass_mₑ": 0.42, "effective_density_of_conduction_states_at_300_K_per_cm3": 6.8e+18, "conduction_bottom_at": "Γ", "distance_to_the_next_conduction_band_eV": 1.25, "hole_mass_mₑ": 1.7, "hole_masses_by_direction_mₑ": {"along b": 0.89, "at 12° from the normal to the ab plane": 2.3, "at 12° from a": 4.8}, "hole_density_of_states_mass_mₑ": 1.9, "effective_density_of_valence_states_at_300_K_per_cm3": 6.8e+19, "valence_top_at": "zone-boundary point k = (1, 0, 0)", "distance_to_the_next_valence_band_eV": 0.03}, "ground_state": {"method": "r²SCAN+rVV10", "program": "dft", "energy_above_hull_meV_per_atom": 27, "magnetic_order": "none"}, "run_times": {"this_property": ["r²SCAN+rVV10 single point with band energies, 6 runs (12 atoms, 36 k-points): from 8 s (bands at 63 k-points) to 36 s (bands at 295 k-points) on 16 vCPUs, summing to 1.9 min.", "BoltzTraP2, band interpolation and Boltzmann transport (12 atoms, 5 bands, 630 irreducible k-points): 31 s on 4 vCPUs (AMD EPYC).", "Together these used 32 vCPU-minutes."]}}